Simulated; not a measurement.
{"formula": "Ag7NbS6", "space_group": "P1", "property": "electric field gradients and quadrupole couplings", "method": {"name": "r²SCAN", "program": "dft", "known_error": "In our tests on 74 crystals, 83 quadrupole couplings of various elements lay typically 10% from the measured ones, and within 25% four times in five, though small ones can be far off."}, "notes": ["The gradients are for atoms at rest. Vzz is the tensor's principal value of largest size. A coupling is the size of eQVzz/h, for the isotope's tabulated quadrupole moment Q (Stone, IAEA, INDC(NDS)-0833, 2021). A site's number counts its element's sites in the structure's order.", "The remaining notes are on the crystal's structure and ground state.", "r²SCAN puts Cu's and Ag's filled d levels too high, so such a compound's gap is typically 0.6 to 1.1 eV too narrow, and can close."], "caution": "Some of these results are doubtful; see the notes after them.", "values": {"sites": {"Ag1": {"Vzz_1e21_V_per_m2": -9.54, "asymmetry": 0.74}, "Ag2": {"Vzz_1e21_V_per_m2": -8.72, "asymmetry": 0.8}, "Ag3": {"Vzz_1e21_V_per_m2": -11.4, "asymmetry": 0.45}, "Ag4": {"Vzz_1e21_V_per_m2": -8.5, "asymmetry": 0.86}, "Ag5": {"Vzz_1e21_V_per_m2": -10.5, "asymmetry": 0.08}, "Ag6": {"Vzz_1e21_V_per_m2": -9.47, "asymmetry": 0.54}, "Ag7": {"Vzz_1e21_V_per_m2": 3.21, "asymmetry": 0.85}, "Nb": {"Vzz_1e21_V_per_m2": 2.82, "asymmetry": 0.67, "Vzz_axis": "at 87° to its shortest bond (to S)", "isotope": "93Nb", "quadrupole_coupling_size_MHz": 21.8, "highest_NQR_line_MHz": 3.5}, "S1": {"Vzz_1e21_V_per_m2": 4.88, "asymmetry": 0.78, "isotope": "33S", "quadrupole_coupling_size_MHz": 8.19, "highest_NQR_line_MHz": 4.49}, "S2": {"Vzz_1e21_V_per_m2": 4.56, "asymmetry": 0.75, "isotope": "33S", "quadrupole_coupling_size_MHz": 7.65, "highest_NQR_line_MHz": 4.17}, "S3": {"Vzz_1e21_V_per_m2": -5.54, "asymmetry": 0.1, "isotope": "33S", "quadrupole_coupling_size_MHz": 9.29, "highest_NQR_line_MHz": 4.65}, "S4": {"Vzz_1e21_V_per_m2": 4.68, "asymmetry": 0.8, "isotope": "33S", "quadrupole_coupling_size_MHz": 7.86, "highest_NQR_line_MHz": 4.33}, "S5": {"Vzz_1e21_V_per_m2": -4.3, "asymmetry": 0.27, "isotope": "33S", "quadrupole_coupling_size_MHz": 7.22, "highest_NQR_line_MHz": 3.65}, "S6": {"Vzz_1e21_V_per_m2": 2.69, "asymmetry": 0.82, "isotope": "33S", "quadrupole_coupling_size_MHz": 4.51, "highest_NQR_line_MHz": 2.49}}}, "structure": {"cell": {"a": 7.506, "b": 7.463, "c": 7.689, "alpha": 92.14, "beta": 120.69, "gamma": 119.15}, "sites": [["Ag", "1a", 0, 0, 0], ["Ag", "1a", 0.0956, 0.7987, 0.3545], ["Ag", "1a", 0.3599, 0.872, 0.1706], ["Ag", "1a", 0.4485, 0.008, 0.8245], ["Ag", "1a", 0.5487, 0.3218, 0.4184], ["Ag", "1a", 1.0346, 0.0514, 0.6102], ["Ag", "1a", 1.0335, 0.4247, 0.7789], ["Nb", "1a", 1.0338, 0.3033, 0.3115], ["S", "1a", 0.3241, 0.4557, 0.6839], ["S", "1a", 0.271, 0.4346, 0.1799], ["S", "1a", 0.5843, 0.0396, 0.5766], ["S", "1a", 0.749, 0.3916, 0.1817], ["S", "1a", 0.7698, 0.9152, 0.1782], ["S", "1a", 1.023, 0.7718, 0.7783]], "relaxed_in": "r²SCAN", "starting_structure": "a calculated one from the Materials Project"}, "ground_state": {"method": "r²SCAN", "program": "dft", "energy_above_hull_meV_per_atom": 33, "magnetic_order": "none"}, "notes_on_the_results": {"notes": ["By Löwdin's projections, Nb's d orbitals hold 3.96 electrons, and dxy + dx²−y² − (dxz + dyz)/2 − dz² is +0.03, with z along the axis of Vzz. These counts move charge from anions to cations, so they compare only between sites with like neighbours, and to about 0.03 electron. A positive imbalance makes Vzz more positive, but uneven p orbitals, which aren't counted, often outweigh it.", "Where the asymmetry is near 1, Vzz's sign and axis say little.", "The remaining notes are on the crystal's structure and ground state.", "The crystal's relaxation moved far from the starting structure."]}, "run_times": {"this_property": ["r²SCAN single point with electric field gradients (14 atoms, 5×5×5 k-mesh): 11 s on 16 vCPUs (AMD EPYC).", "r²SCAN single point (14 atoms, 5×5×5 k-mesh): 28 s on 16 vCPUs (Intel Xeon).", "Together these used 10 vCPU-minutes."]}}